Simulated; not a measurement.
{"formula": "La15Mg4In", "space_group": "P4/mmm", "property": "Bader charges", "method": {"name": "r²SCAN, with Bader's analysis of the density", "program": "our DFT code", "known_error": "In our tests on over 100 crystals, our DFT code's and VASP's mean charges of an element differed by 0.01 e in the median, and by about 0.3 e at most, in perchlorates, where our DFT code's match a calculation with all the electrons."}, "notes": ["Sites are numbered by element in the order of the structure's list, and are given only where an element's atoms differ by 0.05 e or more.", "A Bader charge is not an oxidation state: in a salt it's usually smaller, and in an alloy it also counts how the atoms share the space.", "Our own script averages the atoms' charges, and gives any maximum of the density on a bond between two like atoms of a non-metal or metalloid to those atoms.", "Electrons between the atoms, as in an electride, count as an atom's unless the density has a maximum there."], "structure": {"cell": {"a": 5.12, "c": 25.609}, "sites": [["La", "1a", 0, 0, 0], ["La", "2e", 0, 0.5, 0.5], ["La", "2g", 0, 0, 0.2002], ["La", "2g", 0, 0, 0.3996], ["La", "4i", 0, 0.5, 0.0979], ["La", "4i", 0, 0.5, 0.2993], ["Mg", "2h", 0.5, 0.5, 0.1994], ["Mg", "2h", 0.5, 0.5, 0.3997], ["In", "1c", 0.5, 0.5, 0]], "relaxed_in": "r²SCAN", "starting_structure": "a calculated one from the Alexandria database"}, "values": {"mean_charges_e": {"La": 0.26, "Mg": -0.57, "In": -1.67}, "charges_of_unlike_sites_e": {"La1": 0.5, "La2": 0.18, "La3": 0.19, "La4": 0.19, "La5": 0.41, "La6": 0.17, "Mg1": -0.59, "Mg2": -0.54}, "mean_basin_volumes_Å3": {"La": 34.0, "Mg": 30.2, "In": 40.7}}, "ground_state": {"method": "r²SCAN", "program": "our DFT code", "energy_above_hull_meV_per_atom": 34, "magnetic_order": "none"}, "run_times": {"this_property": ["Our DFT code, r²SCAN single point with Bader charges (20 atoms, 324 k-points): 50 s on 16 vCPUs (Intel Xeon)."]}}